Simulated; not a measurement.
{"material": "amorphous Zn₇₉In₁₃Sn₈ oxide", "nominal_atomic_percent": {"In": 6.06, "O": 53.38, "Sn": 3.73, "Zn": 36.83}, "how_its_cells_were_made": "The learned potential PET-MAD-S 1.6 cooled 6 melts of about 100 atoms (starting temperature 2200 to 2600 K) at 48 to 170 K/ps, with its pressure corrected to DFT's, to 45% of their starting temperature, and then to 300 K in a few ps. VASP, in r²SCAN+rVV10 without spin, then relaxed each glass's atoms and volume at 0 K. Springs kept the hot anions from pairing. So fast a quench leaves more disorder than a real glass has, and the composition may really crystallise or unmix.", "cell": "Number 1 of 6. One cell's values scatter about the glass's.", "atoms_in_the_cell": {"In": 6, "O": 54, "Sn": 4, "Zn": 37}, "structure": {"method": "A learned potential's quench, last relaxed in r²SCAN+rVV10 by our DFT code.", "cubic_cell_side_angstrom": 10.774, "positions_angstrom": {"In": [[0.43, 1.98, 9.39], [5.34, 9.86, 1.96], [7.47, 7.74, 0.56], [10.1, 6.59, 2.86], [10.46, 9.69, 3.8], [10.2, 8.28, 7.33]], "O": [[9.58, 3.32, 2.3], [5.92, 9.1, 10.67], [8.89, 9.39, 8.57], [0.94, 6.98, 6.82], [3.85, 1.05, 3.23], [3.91, 5.43, 7.28], [8.89, 2.91, 5.46], [3.23, 0.02, 5.85], [9.83, 6.81, 9.13], [3.45, 10.14, 0.92], [6.46, 6.47, 9.93], [8.4, 5.38, 4.07], [3.06, 8.11, 6.01], [6.19, 4.83, 5.76], [1.67, 0.92, 10.65], [2.82, 3.04, 5.06], [5.71, 9.65, 7.0], [6.33, 2.4, 3.73], [2.02, 5.66, 9.28], [6.85, 0.47, 1.77], [10.66, 4.23, 6.99], [6.62, 0.85, 8.9], [2.08, 2.57, 8.07], [6.18, 7.77, 2.22], [1.92, 3.03, 2.18], [10.37, 3.71, 10.32], [8.65, 6.12, 1.27], [3.57, 8.32, 9.11], [3.88, 0.32, 8.93], [7.12, 3.59, 0.88], [9.04, 8.15, 3.83], [0.49, 1.62, 5.11], [4.94, 3.62, 9.18], [0.59, 5.35, 4.16], [0.56, 5.84, 1.26], [1.39, 10.64, 2.74], [8.0, 0.16, 5.98], [1.26, 8.65, 0.22], [10.77, 9.73, 5.87], [9.11, 8.95, 0.88], [3.36, 5.86, 3.96], [3.83, 8.87, 3.34], [1.04, 9.74, 8.4], [6.08, 9.98, 4.11], [5.7, 7.44, 4.99], [0.97, 7.98, 3.35], [5.15, 2.19, 6.55], [8.24, 7.37, 6.82], [4.43, 2.1, 0.71], [9.72, 1.6, 7.99], [9.46, 1.04, 10.68], [7.61, 4.4, 8.35], [9.19, 0.46, 3.25], [3.45, 7.26, 1.18]], "Sn": [[2.25, 8.87, 2.07], [4.6, 9.22, 5.31], [2.47, 9.92, 9.8], [2.79, 1.34, 1.54]], "Zn": [[4.52, 6.98, 2.9], [6.49, 0.91, 6.93], [9.93, 5.62, 10.63], [1.77, 6.87, 4.94], [4.58, 2.29, 4.63], [0.47, 3.88, 1.38], [8.69, 10.77, 1.36], [8.48, 0.45, 9.11], [0.46, 5.59, 8.15], [5.98, 2.22, 1.81], [10.21, 8.82, 10.11], [1.85, 9.61, 6.6], [4.49, 5.8, 5.51], [5.46, 9.85, 8.95], [7.28, 3.64, 4.78], [5.65, 4.01, 7.41], [3.51, 1.38, 7.31], [6.44, 4.49, 10.07], [2.92, 7.04, 7.78], [7.36, 0.67, 4.02], [9.86, 0.77, 6.24], [1.96, 6.58, 0.15], [7.35, 6.36, 5.45], [2.26, 4.27, 3.66], [8.01, 4.59, 2.31], [3.14, 4.2, 8.64], [7.18, 8.35, 3.81], [5.1, 1.75, 9.74], [4.75, 7.5, 10.42], [2.21, 0.99, 4.4], [1.32, 3.05, 6.3], [8.94, 3.33, 7.5], [9.96, 4.59, 5.18], [7.6, 9.22, 6.9], [9.98, 2.19, 3.77], [8.83, 2.73, 0.5], [7.91, 6.33, 8.46]]}}, "density": {"method": "The volume that VASP's r²SCAN+rVV10 gave after the learned potential's quench.", "known_error": "It was 4% from the measured density (root mean square) in 45 oxide glasses and dense films.", "g_per_cm3": 5.9}, "thermal_conductivity": {"method": "Calculated by the harmonic theory of Allen and Feldman, in r²SCAN+rVV10 without spin, by our plane-wave PAW DFT code. That relaxed the cell's atoms again at its volume, to 0.003 eV/Å, and found its force constants by perturbation theory, at 500 eV and Γ. They were interpolated to 4×4×4 wavevectors, with the long-ranged forces of the Born charges. A mode's diffusivity sums its couplings to the others by the heat flux, and we gave that sum's delta function a Gaussian's standard deviation of 0.91 meV, which is four spacings of the lower half of the modes. The modes have Bose–Einstein statistics, and the structure is frozen at every temperature. Anharmonicity, the long free paths of sound waves, any electrons' heat and a film's interfaces are left out.", "known_error": "It usually reads low, and it failed its check on films. For about 55 bulk oxide glasses at room temperature, it gave a median 0.8 of the measured value, and 0.65 to 1.1 for eight in ten. About a quarter of those were measured as diffusivities, which we multiplied by our own heat capacities. For 19 oxide and nitride films the median was 0.8 too, but that range was 0.5 to 1.6, and it predicted the changes between one laboratory's films no better than assuming none. In–Zn and In–Ga–Zn oxides read 0.45 to 0.75, and no oxide of Hf or Zr could be checked. Other temperatures are nearly unchecked, and the cold values can be much lower still, as Si₃N₄'s was at 100 K.", "at_300_k_w_per_m_k": 0.791, "along_x_y_and_z_at_300_k_w_per_m_k": [0.833, 0.713, 0.827], "by_temperature_w_per_m_k": {"100 K": 0.47, "150 K": 0.604, "200 K": 0.692, "250 K": 0.751, "300 K": 0.791, "400 K": 0.839, "500 K": 0.864, "600 K": 0.879}}, "dielectric_response": {"method": "Perturbation theory in r²SCAN+rVV10 by our DFT code, on a shifted 2×2×2 mesh, with the ions' part from the harmonic modes at Γ. One soft mode can dominate that part in a cell.", "known_error": "These weren't themselves checked against measurements. In 356 oxide cells both constants were a median 2% above those of a method in VASP, whose static constant erred by about 25% against measured oxides. That one was 1.6 to 1.8 times too high for five of nine films with much La or Zr, and only 0.4 to 0.6 of the four highest measured constants, those of Nb₂O₅, SrTa₂O₆, LaLuO₃ and a bismuth borate.", "electronic_dielectric_constant": 4.36, "static_dielectric_constant": 12.7, "mean_born_charges_e": {"In": 3.23, "O": -2.09, "Sn": 3.99, "Zn": 2.1}}, "notes_on_the_results": {"remarks": ["2 of the 6 melts showed Bragg peaks at first, and ended amorphous only when cooled again, faster."]}, "run_times": ["r²SCAN+rVV10 relaxation, perturbation theory with a field and Allen–Feldman sums in our DFT code (101 atoms): 631 s on 16 vCPUs (AMD EPYC)."]}